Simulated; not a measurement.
{"formula": "La2RhZn3", "space_group": "Pmm2", "property": "electric field gradients and quadrupole couplings", "method": {"name": "r²SCAN", "program": "dft", "known_error": "In our tests on 74 crystals, 83 quadrupole couplings of various elements lay typically 10% from the measured ones, and within 25% four times in five, though small ones can be far off."}, "notes": ["The gradients are for atoms at rest. Vzz is the tensor's principal value of largest size. A coupling is the size of eQVzz/h, for the isotope's tabulated quadrupole moment Q (Stone, IAEA, INDC(NDS)-0833, 2021). A site's number counts its element's sites in the structure's order."], "caution": "Some of these results are doubtful; see the notes after them.", "values": {"sites": {"La1": {"Vzz_1e21_V_per_m2": -1.93, "asymmetry": 0.39, "Vzz_axis": "along a", "isotope": "139La", "quadrupole_coupling_size_MHz": 9.61, "highest_NQR_line_MHz": 2.03}, "La2": {"Vzz_1e21_V_per_m2": -4.33, "asymmetry": 0.77, "Vzz_axis": "along a", "isotope": "139La", "quadrupole_coupling_size_MHz": 21.6, "highest_NQR_line_MHz": 4.33}, "Rh": {"Vzz_1e21_V_per_m2": 11.4, "asymmetry": 0.4}, "Zn1": {"Vzz_1e21_V_per_m2": 7.65, "asymmetry": 0.13, "isotope": "67Zn", "quadrupole_coupling_size_MHz": 22.6, "highest_NQR_line_MHz": 6.75}, "Zn2": {"Vzz_1e21_V_per_m2": 7.97, "asymmetry": 0.32, "isotope": "67Zn", "quadrupole_coupling_size_MHz": 23.5, "highest_NQR_line_MHz": 6.91}, "Zn3": {"Vzz_1e21_V_per_m2": 6.66, "asymmetry": 0.19, "isotope": "67Zn", "quadrupole_coupling_size_MHz": 19.7, "highest_NQR_line_MHz": 5.86}}}, "structure": {"cell": {"a": 3.952, "b": 4.512, "c": 7.577}, "sites": [["La", "1a", 0, 0, 0], ["La", "1b", 0, 0.5, 0.4545], ["Rh", "1c", 0.5, 0, 0.2954], ["Zn", "1c", 0.5, 0, 0.6394], ["Zn", "1d", 0.5, 0.5, 0.1339], ["Zn", "1d", 0.5, 0.5, 0.7998]], "relaxed_in": "r²SCAN", "starting_structure": "a calculated one from the Alexandria database"}, "ground_state": {"method": "r²SCAN", "program": "dft", "energy_above_hull_meV_per_atom": 40, "magnetic_order": "none"}, "notes_on_the_results": {"notes": ["At Rh, Zn1, Zn2 and Zn3, a coarser mesh of k-points may change the gradient by up to a quarter, or by 0.04 × 10²¹ V/m² where it is small."]}, "run_times": {"this_property": ["r²SCAN single point with electric field gradients (6 atoms, 2,880 k-points): 28 s on 16 vCPUs (AMD EPYC).", "r²SCAN single point with electric field gradients (6 atoms, 1,320 k-points): 72 s on 4 vCPUs (AMD EPYC).", "Together these used 12 vCPU-minutes."]}}